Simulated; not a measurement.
{"formula": "Sr3Ga3SbSi2O14", "space_group": "P321", "property": "Seebeck coefficient against doping and temperature", "of": {"carriers": "electrons"}, "method": {"name": "Boltzmann equation at a constant relaxation time, on r²SCAN's bands with spin–orbit coupling", "program": "The DFT code and BoltzTraP2 26.3.1"}, "notes": ["BoltzTraP2 interpolated the bands from 42 k-points that symmetry leaves distinct, and misses further points near the edges by about 4 meV.", "Each mass is that of one parabolic band with as many electrons and the same conductivity or Seebeck coefficient.", "The values without an axis are for grains of all orientations side by side.", "While one sign of carrier conducts, the coefficient depends on how the relaxation time changes with energy, and not on its length. The second set of values has scattering in proportion to the density of states, which in doped crystals missed measurements by more, nearly always falling short, and sometimes had the wrong sign.", "The highest power factor is sought among the dopings of 10¹⁷ to 10²¹ per cm³ that give the coefficient the carriers' own sign, and leave the Fermi level within 0.5 eV of the gap.", "Doping only moves the Fermi level in the static crystal's bands, which is crude at 10²¹ per cm³. Phonon drag and polarons are left out, and whether the crystal can be so doped or so heated isn't calculated.", "The remaining notes are on the crystal's structure and ground state.", "The gap in r²SCAN is typically 20 to 30% too narrow, by our tests."], "caution": "Some of these results are doubtful; see the notes after them.", "values": {"net_doping_per_cm3": [1e+18, 1e+19, 1e+20, 1e+21], "seebeck_coefficient_microvolt_per_K": {"300 K": [-388, -199, -62, null], "600 K": [-479, -284, -114, null], "900 K": [-533, -336, -155, null]}, "seebeck_coefficient_with_scattering_by_density_of_states_microvolt_per_K": {"300 K": [-338, -156, -37, null], "600 K": [-428, -235, -75, null], "900 K": [-479, -284, -108, null]}, "seebeck_coefficient_by_axis_microvolt_per_K": {"a": {"300 K": [-388, -199, -61, null], "600 K": [-478, -284, -114, null], "900 K": [-532, -335, -153, null]}, "c": {"300 K": [-389, -200, -63, null], "600 K": [-481, -286, -116, null], "900 K": [-536, -339, -158, null]}}, "conductivity_over_relaxation_time_1e18_per_ohm_m_s": {"300 K": [0.062, 0.61, 5.7, null], "600 K": [0.059, 0.59, 5.6, null], "900 K": [0.057, 0.56, 5.4, null]}, "conductivity_over_relaxation_time_by_axis_1e18_per_ohm_m_s": {"a": {"300 K": [0.061, 0.61, 5.6, null], "600 K": [0.059, 0.58, 5.5, null], "900 K": [0.056, 0.55, 5.2, null]}, "c": {"300 K": [0.063, 0.63, 5.9, null], "600 K": [0.061, 0.61, 5.8, null], "900 K": [0.059, 0.58, 5.6, null]}}, "fermi_level_above_the_conduction_band_bottom_eV": {"300 K": [-0.05, 0.02, 0.17, null], "600 K": [-0.16, -0.03, 0.15, null], "900 K": [-0.29, -0.1, 0.13, null]}, "conductivity_mass_in_electron_masses": {"300 K": [0.45, 0.46, 0.49, null], "600 K": [0.47, 0.48, 0.51, null], "900 K": [0.5, 0.5, 0.53, null]}, "seebeck_mass_in_electron_masses": {"300 K": [0.44, 0.44, 0.45, null], "600 K": [0.45, 0.45, 0.46, null], "900 K": [0.45, 0.45, 0.46, null]}, "highest_power_factor_over_relaxation_time_1e10_W_per_m_K2_s": {"300 K": 2.7, "600 K": 7.4, "900 K": 13}, "doping_at_that_power_factor_per_cm3": {"300 K": 3e+19, "600 K": 7e+19, "900 K": 1e+20}, "seebeck_coefficient_at_that_power_factor_microvolt_per_K": {"300 K": -131, "600 K": -136, "900 K": -142}, "gap_of_these_bands_eV": 4.38}, "structure": {"cell": {"a": 8.286, "c": 5.091}, "sites": [["Sr", "3e", 0.4324, 0, 0], ["Ga", "3f", 0.7493, 0, 0.5], ["Sb", "1a", 0, 0, 0], ["Si", "2d", "1/3", "2/3", 0.4674], ["O", "2d", "1/3", "2/3", 0.7812], ["O", "6g", 0.094, 0.2223, 0.7711], ["O", "6g", 0.1681, 0.6952, 0.3348]], "relaxed_in": "r²SCAN", "starting_structure": "a calculated one from the Materials Cloud three-dimensional crystals database, as copied in the data set Massive Atomic Diversity"}, "ground_state": {"method": "r²SCAN", "program": "dft", "energy_above_hull_meV_per_atom": 0, "magnetic_order": "none"}, "notes_on_the_results": {"notes": ["The bands have a gap of 4.38 eV, against a gap of 4.38 eV without spin–orbit coupling.", "Within 0.3 eV of their bottom, the conduction bands have minima at Γ (one valley).", "A null Seebeck coefficient at one doping is where the Fermi level would lie over 0.5 eV beyond the gap, which wasn't calculated."], "on_the_method": {"known_error": "In our only tests with gaps over 1 eV in r²SCAN, on three oxides and TiCoSb, whose gaps reach 2.2 eV, it fell short of all 14 measured coefficients, typically by a third."}}, "run_times": {"this_property": ["r²SCAN+SOC single point with band energies, 3 runs (23 atoms, 36 k-points): from 41 s (bands at 3 k-points) to 72 s (bands at 52 k-points) on 16 vCPUs (AMD EPYC), summing to 2.6 min.", "BoltzTraP2, band interpolation and Boltzmann transport (23 atoms, 34 bands, 42 irreducible k-points): 11 s on 4 vCPUs (AMD EPYC).", "BoltzTraP2, band interpolation and search for valleys (23 atoms, 34 bands, 42 irreducible k-points): 4 s on 4 vCPUs (AMD EPYC).", "Together these used 43 vCPU-minutes."]}}